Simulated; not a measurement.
{"formula": "CaScGa", "space_group": "P4/nmm", "property": "Bader charges", "method": {"name": "r²SCAN, with Bader's analysis of the density", "program": "our DFT code", "known_error": "In our tests on over 100 crystals, our DFT code's and VASP's mean charges of an element differed by 0.01 e in the median, and by about 0.3 e at most, in perchlorates, where our DFT code's match a calculation with all the electrons."}, "notes": ["A Bader charge is not an oxidation state: in a salt it's usually smaller, and in an alloy it also counts how the atoms share the space.", "Our own script averages the atoms' charges, and gives any maximum of the density on a bond between two like atoms of a non-metal or metalloid to those atoms.", "Electrons between the atoms, as in an electride, count as an atom's unless the density has a maximum there."], "caution": "The crystal's structure or ground state is in some doubt; see the notes after the results.", "structure": {"origin_choice": 2, "cell": {"a": 4.774, "c": 6.924}, "sites": [["Ca", "2c", 0.25, 0.25, 0.3619], ["Sc", "2a", 0.75, 0.25, 0], ["Ga", "2c", 0.25, 0.25, 0.7952]], "relaxed_in": "r²SCAN", "starting_structure": "a calculated one from the Alexandria database"}, "values": {"mean_charges_e": {"Ca": 1.31, "Sc": 1.37, "Ga": -2.68}, "mean_basin_volumes_Å3": {"Ca": 17.6, "Sc": 14.0, "Ga": 47.3}}, "ground_state": {"method": "r²SCAN", "program": "our DFT code", "energy_above_hull_meV_per_atom": 43, "magnetic_order": "none"}, "notes_on_the_results": {"notes": ["The remaining notes are on the crystal's structure and ground state.", "The ground state's bands, in r²SCAN, touch or overlap only slightly, and that functional can close a real gap."]}, "run_times": {"this_property": ["Our DFT code, r²SCAN single point with Bader charges (6 atoms, 576 k-points): 27 s on 4 vCPUs (Intel Xeon)."]}}